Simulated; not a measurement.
{"material": "monolayer ZrS₂ on Ni(110)", "family": "contacts to monolayer semiconductors", "design": {"channel": "ZrS2", "contact": "Ni", "face": "(110)"}, "method": "r²SCAN+rVV10 with PAW at 420 eV and 0.1 eV of Gaussian smearing relaxes one sheet on a slab at least 6.5 Å thick, from a structure that the learned potential PET-MAD has chosen and relaxed. A metal's values are the mean of two thicknesses. The free sheet's band edges are HSE06's, with spin–orbit shifts from r²SCAN in VASP.", "check_against_measurements": {"summary": "Against published spectra of 18 monolayers on clean conductors (such as those of Bruix et al.), hole barriers were 0.20 eV off (root mean square, and 0.64 at worst), and the change from one channel to another 0.13 eV off, while three monolayer transistors' electron barriers (Xing et al. and Liu et al.) were 0.16 to 0.63 eV under the calculated ones. The change from one contact to another is much less sure: in those spectra it was 0.23 eV off, no better than predicting no change (0.20), and in devices, mostly of thicker flakes that were calculated as one sheet, it was 0.34 eV off against 0.42, a gain that rests on one laboratory's series, with only 5 of 14 large calculated changes measured at half their size or more. One more measured contact gave no result, as its relaxation didn't settle. A later comparison, with one spectrum each of MoSSe, WSSe, PtTe₂, phosphorene, arsenene and PbI₂ (such as that of Sakano et al.), was worse: their hole barriers were 0.38 eV off (0.73 for phosphorene), and a change of channel 0.41 eV, against 0.73 for predicting none. Beyond those, only the dichalcogenides of Mo and W, PtSe₂, InSe and GaSe were compared. The other properties, the metallic compounds and most of the other contacts weren't.", "properties": {"electron barrier": {"bar": "missed, with an error of 0.23 eV in a change of contact in spectra, against 0.20 for predicting no change, though it met the bar in devices and, over all the spectra, for a change of channel", "least_change_taken_as_resolved": "0.45 eV"}, "hole barrier": {"bar": "missed, with an error of 0.23 eV in a change of contact in spectra, against 0.20 for predicting no change, though it met the bar in devices and, over all the spectra, for a change of channel", "least_change_taken_as_resolved": "0.45 eV"}}, "failed": {"a barrier's change between two contacts, against spectra": "an error in a change of 0.23 eV, against a bar of 0.40 and 0.20 for predicting no change, though it beat that against devices"}}, "no_result": "The electrons did not reach self-consistency.", "run_times": ["starting structure from the learned potential PET-MAD, 2 runs (101 to 112 atoms): 150 to 156 s each on 16 vCPUs (AMD EPYC).", "r²SCAN+rVV10 relaxation in our DFT code, 2 runs (101 to 112 atoms): 2,552 to 7,614 s each on 60 vCPUs (AMD EPYC).", "r²SCAN+rVV10 single point in our DFT code (101 atoms): 2,257 s on 60 vCPUs (AMD EPYC).", "a step, with no result: 3,319 s on 60 vCPUs (AMD EPYC)."]}